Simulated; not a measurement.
{"molecule": "TaI3", "what": "How tantalum triiodide ionises, takes up an electron and breaks into ions, in the gas", "formula": "I3Ta", "about": "Each species is calculated as one molecule in vacuum, in its lowest form found. Molecules are chosen to fill series, and some have never been made.", "series": ["The ions of MI3, in the gas", "The ions of TaX3, in the gas", "The ions of TaCl₃₋ₙIₙ, in the gas", "The ions of TaIₙ, in the gas", "Ions by the loss of I from MI3, in the gas", "Ions by the loss of X from TaX3, in the gas", "Ions by the loss of I from TaIₙ, in the gas"], "method": {"program": "PySCF 2.15.1, with density fitting. Our own code converges most of its orbitals, by direct minimisation, moves the atoms, and does some of its sums in a faster order.", "structures": "Relaxed in ωB97X-D3(BJ) and def2-TZVP (def2-SVP on C and H past 12 atoms), with core potentials beyond Kr, and with diffuse s and p functions for an anion. Differences of its forces gave the harmonic vibrations. Hirshfeld's charges and spins rest on spherical, spin-restricted Hartree–Fock atoms in their ground configurations, with fractional fillings.", "search": "A neutral's shapes, conformers and spins were searched with the learned potential OrbMol-v2, and then with DFT. Each ion was relaxed in its likely spins, first in def2-SVP, from the neutral's structure, from forms that the potential proposed and, with up to 8 atoms, from stretched and bent ones. It's the lowest form that any start reached, even if its bonds changed. Other isomers weren't searched for, and may lie lower.", "energies": "Differences of single points on those structures, with all electrons and scalar relativity (X2C), in x2c-TZVPPall with diffuse s, p and d functions (on H, x2c-TZVPall with a diffuse s). Each electronic state is the lowest found in ωB97X-D3(BJ), and the other methods start from it. Open shells are unrestricted, and so is a singlet where that was found to lower it. The main method is ωB97M-V, whose VV10 term is added after convergence, and B2GP-PLYP is a double hybrid. Each species has the spin that is lowest in ωB97M-V, unless all three other functionals put another lower. PBE0, and r²SCAN more so, tend to spread a hole or an extra electron too widely, which makes such ions too stable. An anion counts only if it holds its electron, in ωB97M-V and at its own structure, since the energy of one that doesn't depends on the basis.", "CCSD(T)": "On BHandHLYP's determinant of the same state, in x2c-QZVPPall with diffuse s to f functions (on H, x2c-TZVPPall with diffuse s and p). The empty orbitals are cut to the natural ones with fillings over about 10⁻⁴, and MP2 adds the rest. The valence is correlated, with the outer core of groups 1 to 12 and the filled d shell of groups 13 and 14. It isn't extrapolated to a complete basis.", "shared_terms": "Every method's value includes the same spin–orbit shift, from two-component X2C with Boettger's screening, in a split-valence basis, with 30% exact and 70% non-collinear Slater exchange, whose spin part is scaled where a transition metal's spin would otherwise change. In tests that scaling itself lowered a state by up to 0.14 eV (2% of an ionisation energy), and which states had it isn't recorded. The shift can also miss much of a degenerate level's lowering, which matters most in small radicals of heavy metals. Adiabatic values and thresholds are for 0 K, with the same unscaled zero-point energies. Vertical ones have none. An affinity is positive where the anion lies below the neutral.", "neutrals_whose_search_was_refined_in_PBE0-D3(BJ)_in_dft": ["TaI3", "TaI2"]}, "checks_against_measurements": ["On 24 measured vertical ionisation energies of transition metals' compounds (d⁰ and d¹⁰ halides and oxides, metallocenes and two carbonyls), ωB97M-V is off by a mean of 0.22 eV (2.3%), which passes the limit of 5% that was set beforehand, as do its trends. It had no case like this one, so this counts as unchecked.", "On 23 measured adiabatic ionisation energies of transition metals' compounds (small oxides, carbonyls, Cp compounds and three monofluorides), ωB97M-V is off by a mean of 0.22 eV (2.9%), which passes the limit of 5% that was set beforehand, as do its trends. It had no case like this one, so this counts as unchecked.", "On 36 measured adiabatic electron affinities of transition metals' compounds (mostly oxides and carbonyls, with only two halides), ωB97M-V is off by a mean of 0.20 eV (9.8%), which passes the limit of 12% that was set beforehand, as do its trends. It had no case like this one, so this counts as unchecked.", "On 14 measured vertical detachment energies (two thirds of them of metal halides' closed-shell anions), ωB97M-V is off by a mean of 0.13 eV (2.7%), but that is too few to judge. It gave no value for 1 more. Its mean signed error is -2.0%, and its largest is 0.22 eV. Its differences between related molecules are 17% off, and 5 of the 5 that are clearly not zero have the right sign. The other methods' mean errors are PBE0-D3(BJ) 11.1% on 14, r²SCAN-D4 15.0% on 14, B2GP-PLYP-D3(BJ) 5.4% on 14, CCSD(T) 1.2% on 14.", "On 16 measured thresholds of dissociative ionisation (of halomethanes, three hydrides and three carbonyls), ωB97M-V is off by a mean of 0.25 eV (2.1%), which passes the limit of 3% that was set beforehand, as do its trends. It had no case like this one, so this counts as unchecked.", "Vertical affinities and the other thresholds have no check of their own."], "check_of_the_search": "120 of these molecules, of up to 25 atoms, were drawn at random and calculated again from other starts, with twice the search. Of 63 main-group ones, 59 kept their ionisation energies and adiabatic affinity within 0.05 eV (about 0.5% of an ionisation energy), and in 1 a value changed by over 0.2 eV or only one search found the ion. Of 57 with a transition metal, 54 kept their ionisation energies and adiabatic affinity within 0.05 eV (about 0.5% of an ionisation energy), and in none a value changed by over 0.2 eV or only one search found the ion.", "check_in_a_second_code": "Psi4 1.11 repeated ωB97M-V's single points for 56 small molecules drawn at random, from its own first guess and with no search for the electronic state. Of 99 adiabatic ionisation energies and affinities, 88 agree within 0.02 eV (about 0.2% of an ionisation energy, or 1% of an affinity), and 9 differ by over 0.1 eV. In 8 of those Psi4's total energies are the higher, as they would be if it stopped in a higher state. The median difference is 0.3 meV. ", "doubts": ["ωB97X-D3(BJ)'s bonds from iodine to heavy atoms are often 1 to 2% shorter than PBE0-D3(BJ)'s, and probably too short and stiff. We estimate that this lowers every method's vertical affinity and detachment energy by about 0.05 eV for each iodine, and by up to 0.3 eV (10 to 17%) in SnI4.", "Some of these results are doubtful; see the notes after them."], "ionisation": {"vertical_ionisation_energy": {"eV": {"ωB97M-V": 7.26, "PBE0-D3(BJ)": 7.08, "r²SCAN-D4": 6.96, "B2GP-PLYP-D3(BJ)": 6.83, "CCSD(T)": 6.93}, "agreement": "They agree on its sign, and span 0.43 eV (6% of ωB97M-V's).", "of_which_eV": {"spin–orbit": 0.02}}, "adiabatic_ionisation_energy": {"eV": {"ωB97M-V": 7.16, "PBE0-D3(BJ)": 6.99, "r²SCAN-D4": 6.91, "B2GP-PLYP-D3(BJ)": 6.78, "CCSD(T)": 6.91}, "agreement": "They agree on its sign, and span 0.38 eV (5% of ωB97M-V's).", "of_which_eV": {"zero-point": 0.01, "spin–orbit": 0.02}}, "the_ion's_relaxation_from_the_neutral's_structure_in_ωB97M-V_eV": -0.12, "the_orbital_that_is_emptied_in_ωB97M-V": {"percent_on": {"Ta 5d": 73, "I 5p": 24}, "rms_radius_Å": 1.8, "without_that_electron_it_is_a": "doublet"}}, "attachment": {"vertical_electron_affinity": {"eV": {"ωB97M-V": 1.81, "PBE0-D3(BJ)": 1.77, "r²SCAN-D4": 1.68, "B2GP-PLYP-D3(BJ)": 1.61, "CCSD(T)": 1.7}, "agreement": "They agree on its sign, and span 0.20 eV (11% of ωB97M-V's).", "of_which_eV": {"spin–orbit": -0.09}}, "adiabatic_electron_affinity": {"eV": {"ωB97M-V": 2.03, "PBE0-D3(BJ)": 1.96, "r²SCAN-D4": 1.9, "B2GP-PLYP-D3(BJ)": 1.81, "CCSD(T)": 1.94}, "agreement": "They agree on its sign, and span 0.22 eV (11% of ωB97M-V's).", "of_which_eV": {"zero-point": 0.01, "spin–orbit": -0.1}}, "anion's_vertical_detachment_energy": {"eV": {"ωB97M-V": 2.12, "PBE0-D3(BJ)": 2.06, "r²SCAN-D4": 1.99, "B2GP-PLYP-D3(BJ)": 1.9, "CCSD(T)": 1.98}, "agreement": "They agree on its sign, and span 0.22 eV (10% of ωB97M-V's).", "of_which_eV": {"spin–orbit": -0.14}}, "the_ion's_relaxation_from_the_neutral's_structure_in_ωB97M-V_eV": -0.23, "the_extra_electron's_orbital_in_the_relaxed_anion_in_ωB97M-V": {"percent_on": {"Ta 5d": 81, "I 5p": 15}, "rms_radius_Å": 1.7, "without_that_electron_it_is_a": "triplet"}}, "breaking": {"a_threshold_is": "The least energy that an electron has to bring, for two parts at rest in their lowest forms. An ion can appear later than that, since no barrier or rate of breaking is calculated, and attachment happens only at the molecule's resonances, which aren't calculated either. A negative threshold means that the step gives out energy. To break a bond into neutrals or an ion pair, an electron usually has to excite the molecule first, which can take several eV more than the energy given. Only the breaks that are listed were calculated, and another, such as one within a ligand or the loss of H2 or HX, may need less.", "breaks": [{"parts": [{"species": "TaI2", "name": "tantalum diiodide", "spins": {"TaI2": "quartet", "TaI2⁺": "triplet", "TaI2⁻": "triplet"}, "in_ωB97M-V_eV": {"adiabatic ionisation energy": 7.39, "adiabatic electron affinity": 2.05}}, {"species": "I", "name": "iodine atom", "spins": {"I": "doublet", "I⁺": "triplet", "I⁻": "singlet"}, "in_ωB97M-V_eV": {"adiabatic ionisation energy": 10.32, "adiabatic electron affinity": 2.92}}], "thresholds": [{"bond dissociation energy at 0 K": "TaI3 → TaI2 + I", "eV": {"ωB97M-V": 3.31, "PBE0-D3(BJ)": 3.39, "r²SCAN-D4": 3.43, "B2GP-PLYP-D3(BJ)": 3.5, "CCSD(T)": 3.28}, "agreement": "They agree on its sign, and span 0.22 eV (7% of ωB97M-V's).", "of_which_eV": {"zero-point": -0.02, "spin–orbit": -0.2}}, {"dissociative ionisation": "e⁻ + TaI3 → TaI2⁺ + I + 2 e⁻", "eV": {"ωB97M-V": 10.7, "PBE0-D3(BJ)": 10.72, "r²SCAN-D4": 10.69, "B2GP-PLYP-D3(BJ)": 10.7, "CCSD(T)": 10.64}, "agreement": "They agree on its sign, and span 0.08 eV (1% of ωB97M-V's).", "of_which_eV": {"zero-point": -0.01, "spin–orbit": -0.34}, "dissociation_energy_of_TaI3⁺_into_these_in_ωB97M-V_eV": 3.54}, {"dissociative ionisation": "e⁻ + TaI3 → TaI2 + I⁺ + 2 e⁻", "eV": {"ωB97M-V": 13.63, "PBE0-D3(BJ)": 13.75, "r²SCAN-D4": 13.81, "B2GP-PLYP-D3(BJ)": 13.77, "CCSD(T)": 13.53}, "agreement": "They agree on its sign, and span 0.28 eV (2% of ωB97M-V's).", "of_which_eV": {"zero-point": -0.02, "spin–orbit": -0.41}, "dissociation_energy_of_TaI3⁺_into_these_in_ωB97M-V_eV": 6.47}, {"dissociative attachment": "e⁻ + TaI3 → TaI2⁻ + I", "eV": {"ωB97M-V": 1.26, "PBE0-D3(BJ)": 1.74, "r²SCAN-D4": 1.88, "B2GP-PLYP-D3(BJ)": 1.66, "CCSD(T)": 1.4}, "agreement": "They agree on its sign, and span 0.62 eV (49% of ωB97M-V's).", "of_which_eV": {"zero-point": -0.02, "spin–orbit": -0.46}, "dissociation_energy_of_TaI3⁻_into_these_in_ωB97M-V_eV": 3.29}, {"dissociative attachment": "e⁻ + TaI3 → TaI2 + I⁻", "eV": {"ωB97M-V": 0.38, "PBE0-D3(BJ)": 0.42, "r²SCAN-D4": 0.42, "B2GP-PLYP-D3(BJ)": 0.59, "CCSD(T)": 0.34}, "agreement": "They agree on its sign, and span 0.25 eV (66% of ωB97M-V's).", "of_which_eV": {"zero-point": -0.02, "spin–orbit": 0.11}, "dissociation_energy_of_TaI3⁻_into_these_in_ωB97M-V_eV": 2.41}, {"ion pair": "e⁻ + TaI3 → TaI2⁺ + I⁻ + e⁻", "eV": {"ωB97M-V": 7.77, "PBE0-D3(BJ)": 7.76, "r²SCAN-D4": 7.69, "B2GP-PLYP-D3(BJ)": 7.79, "CCSD(T)": 7.7}, "agreement": "They agree on its sign, and span 0.10 eV (1% of ωB97M-V's).", "of_which_eV": {"zero-point": -0.01, "spin–orbit": -0.03}}]}], "notes": ["In ωB97M-V the lowest dissociative ionisation here is e⁻ + TaI3 → TaI2⁺ + I + 2 e⁻, at 10.70 eV. It's the lowest in the other methods too.", "In ωB97M-V the lowest dissociative attachment here is e⁻ + TaI3 → TaI2 + I⁻, at 0.38 eV. It's the lowest in the other methods too."]}, "structures": [{"species": "TaI3", "spin": "triplet", "⟨S²⟩_in_ωB97M-V": 2.01, "spins_relaxed": ["singlet", "triplet"], "electronic_energies_of_other_low_spins_over_this_one_eV": {"singlet": {"ωB97M-V": 0.11, "PBE0-D3(BJ)": 0.2, "r²SCAN-D4": 0.12, "B2GP-PLYP-D3(BJ)": 0.13, "note": "This is a mixture of spins (⟨S²⟩ is 0.74 in ωB97M-V), so the pure singlet's gap may differ much."}}, "in_ωB97X-D3(BJ)": {"parts": [{"part": "Ta", "count": 1, "Hirshfeld_charge_e": 0.28, "Hirshfeld_spin": 1.8}, {"part": "I", "count": 1, "distances_Å": {"Ta–I": 2.587}, "Hirshfeld_charge_e": -0.06, "Hirshfeld_spin": 0.01}, {"part": "I", "count": 2, "distances_Å": {"Ta–I": 2.606}, "Hirshfeld_charge_e": -0.11, "Hirshfeld_spin": 0.09}], "angles_degrees": {"I–Ta–I": [112, 124]}, "zero_point_energy_eV": 0.047, "harmonic_wavenumbers_cm⁻¹": "18 38 46 181 217 254", "atoms_Å": "Ta 0.000 0.000 0.000; I 1.233 -1.526 -1.687; I -0.059 2.601 -0.150; I -1.330 -0.883 2.059"}}, {"species": "TaI3⁺", "spin": "doublet", "⟨S²⟩_in_ωB97M-V": 0.76, "spins_relaxed": ["doublet", "quartet"], "starts_relaxed": {"by the learned potential": 36, "by DFT": 9}, "in_ωB97X-D3(BJ)": {"parts": [{"part": "Ta", "count": 1, "Hirshfeld_charge_e": 0.49, "Hirshfeld_spin": 1.02}, {"part": "I", "count": 3, "distances_Å": {"Ta–I": 2.524}, "Hirshfeld_charge_e": 0.17, "Hirshfeld_spin": -0.01}], "angles_degrees": {"I–Ta–I": [120]}, "zero_point_energy_eV": 0.056, "harmonic_wavenumbers_cm⁻¹": "21 49 49 208 287 287", "atoms_Å": "Ta 0.000 0.000 0.000; I 0.743 -1.423 -1.948; I 0.923 2.331 0.289; I -1.612 -0.931 1.703"}}, {"species": "TaI3⁻", "spin": "quartet", "⟨S²⟩_in_ωB97M-V": 3.76, "spins_relaxed": ["doublet", "quartet"], "electronic_energies_of_other_low_spins_over_this_one_eV": {"doublet": {"ωB97M-V": 0.45, "PBE0-D3(BJ)": 0.52, "r²SCAN-D4": 0.4, "B2GP-PLYP-D3(BJ)": 0.44, "note": "This is a mixture of spins (⟨S²⟩ is 1.59 in ωB97M-V), so the pure doublet's gap may differ much."}}, "starts_relaxed": {"by the learned potential": 36, "by DFT": 14}, "in_ωB97X-D3(BJ)": {"parts": [{"part": "Ta", "count": 1, "Hirshfeld_charge_e": -0.01, "Hirshfeld_spin": 2.62}, {"part": "I", "count": 3, "distances_Å": {"Ta–I": 2.691}, "Hirshfeld_charge_e": -0.33, "Hirshfeld_spin": 0.13}], "angles_degrees": {"I–Ta–I": [119]}, "zero_point_energy_eV": 0.04, "harmonic_wavenumbers_cm⁻¹": "26 34 35 151 203 204", "atoms_Å": "Ta 0.000 0.000 0.000; I 1.192 -1.589 -1.815; I -0.241 2.630 -0.514; I -1.486 -1.103 1.953"}}], "notes_on_the_results": {"doubts": ["The spin–orbit shift, which is only rough for a transition metal's ions, is 0.46 eV for e⁻ + TaI3 → TaI2⁻ + I (and over 0.3 eV for 2 more thresholds).", "The singlet of TaI3 lies too close to its triplet to be sure of its spin.", "The doublet of TaI2 lies too close to its quartet to be sure of its spin.", "The methods disagree on the spin of TaI2⁻: the quintet is lower in PBE0-D3(BJ) and r²SCAN-D4, by up to 0.16 eV. The relaxed TaI2⁻ is taken as the triplet in every method."]}, "run_times": ["ωB97X-D3(BJ) relaxations of a neutral species, with its vibrations, and its single points in four functionals and with spin–orbit coupling, and its ions at that structure, its Hartree–Fock orbitals and its dipole in small fields, in PySCF, 2 runs (3 to 4 atoms): 633 to 2,292 s each on 8 vCPUs (AMD EPYC).", "CCSD(T) in a quadruple-zeta basis, in PySCF, 6 runs (4 atoms): 668 to 976 s each on 16 vCPUs (AMD EPYC, Intel Xeon).", "search over the ions' shapes, conformers and spins, with the learned potential OrbMol-v2, 2 runs (3 to 4 atoms): 20 to 24 s each on 4 vCPUs (AMD EPYC).", "ωB97X-D3(BJ) relaxations of a cation, with its vibrations, and its single points in four functionals and with spin–orbit coupling, in PySCF, 2 runs (3 to 4 atoms): 500 to 937 s each on 8 vCPUs (AMD EPYC, Intel Xeon).", "ωB97X-D3(BJ) relaxations of an anion, with its vibrations, and its single points in four functionals and with spin–orbit coupling, in PySCF, 2 runs (3 to 4 atoms): 1,139 to 1,861 s each on 8 vCPUs (AMD EPYC).", "CCSD(T) in a quadruple-zeta basis, in PySCF, 6 runs (3 atoms): 189 to 587 s each on 8 vCPUs (AMD EPYC).", "ωB97X-D3(BJ) relaxations of a neutral species, with its vibrations, and its single points in four functionals and with spin–orbit coupling, and its ions at that structure, its Hartree–Fock orbitals and its dipole in small fields, in PySCF (1 atoms): 43 s on 4 vCPUs (AMD EPYC).", "CCSD(T) in a quadruple-zeta basis, in PySCF, 3 runs (1 atoms): 11 to 45 s each on 4 vCPUs (AMD EPYC).", "ωB97X-D3(BJ) relaxations of a cation, with its vibrations, and its single points in four functionals and with spin–orbit coupling, in PySCF (1 atoms): 61 s on 4 vCPUs (AMD EPYC).", "ωB97X-D3(BJ) relaxations of an anion, with its vibrations, and its single points in four functionals and with spin–orbit coupling, in PySCF (1 atoms): 39 s on 4 vCPUs (AMD EPYC)."]}